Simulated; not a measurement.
{"reaction": "TaCl4I → TaCl4 + I", "what": "Loss of I from tetrachloroiodotantalum as a radical, in the gas", "about": "Each species is calculated as one uncharged molecule in vacuum, in its lowest form found, whatever its form in a real solid, liquid or vapour. Molecules are chosen to fill series, and some have never been made.", "series": ["Loss of X from TaCl4X as a radical, in the gas", "Loss of I from TaIZ4 as a radical, in the gas"], "method": {"program": "The DFT code, in Gaussian basis sets, with all electrons and scalar relativity (X2C).", "structures": "Shapes, conformers and spins were searched with the learned potential OrbMol-v2. The lowest few of each spin were then relaxed in PBE0-D3(BJ), which also gave the harmonic vibrations. That used x2c-TZVPPall on C and H, and the energies' basis on other atoms.", "energies": "Single points on those structures, each with a search for lower electronic states, in x2c-TZVPPall (quadruple zeta from K on) with added diffuse functions, and with no counterpoise correction. Open shells are unrestricted, and so is a singlet where that lowers it. Each species has the spin that is lowest in ωB97M-V, which is the main method. ωB97M(2) is a double hybrid. Its second-order term can fail badly for a partly filled d shell, above all in the first row.", "CCSD(T)": "On restricted Hartree–Fock orbitals, in x2c-TZVPPall, plus MP2's change on going to x2c-QZVPPall with added diffuse functions. Hf to Hg instead have cc-pwCVTZ-PP and cc-pwCVQZ-PP, with core potentials. The valence is correlated, with any shells just under it, and the rest is frozen. It isn't extrapolated to a complete basis.", "thermal_terms": "An ideal gas at 1 bar, of rigid rotors with PBE0-D3(BJ)'s unscaled harmonic vibrations. The entropy of modes under about 100 cm⁻¹ is damped by Grimme's formula. Only one conformer counts, so entropies and free energies of floppy molecules are rough. All the methods share these terms, and the spin–orbit shift.", "charges_and_bond_orders": "Intrinsic charges and spin populations come from the DFT code's own form of intrinsic atomic orbitals, and bond orders are Wiberg–Mayer indices in similar orbitals.", "spin_orbit_coupling": "Its shift is that of self-consistent two-component PBE0, in a triple-zeta basis with spin–orbit core potentials on heavy atoms. A light degenerate radical has its first-order lowering instead, and a free F, Cl or Br atom has its hydride's shift plus that lowering (an atom's from the DFT code's built-in PBE atom)."}, "check_against_measurements": "On 30 measured transition metals' bond enthalpies (nearly all to F, Cl or methyl, and none of them to Zr or Hf), ωB97M-V is off by a mean of 18 kJ/mol (4.8%), and passes the marks that were set beforehand. Its changes between like molecules are 23% off, and 47 of the 49 clear ones have the right sign. The other methods' mean errors are PBE0-D3(BJ) 3.7%, r²SCAN-D4 6.2%, ωB97M(2) 5.3%, CCSD(T) 3.8% on 25. CCSD(T)'s leaves out 1 case with a free Cu atom or opposed spins, withheld by a rule made after this check showed that such values can be far off.", "check_of_the_search": "Of 139 random reactions that were searched again, with 2.5 times the effort and other random starts, 0 of 263 species and 2 of 32 saddles came out over 4 kJ/mol lower. The largest fall in a barrier was 41 kJ/mol (13%). The reaction enthalpies moved by a mean of 0.1 kJ/mol (0.04%). That leaves out 1 whose repeat hadn't ended.", "doubts": ["Some of these results are doubtful; see the notes after them."], "products_less_reactants": {"enthalpy_at_298_K_kJ_per_mol": {"ωB97M-V": 179.8, "PBE0-D3(BJ)": 207.0, "r²SCAN-D4": 212.3, "ωB97M(2)": 210.4, "CCSD(T)": 207.4}, "agreement": "The 5 values agree on its sign. They span 32 kJ/mol, or 18% of ωB97M-V's.", "its_parts_kJ_per_mol": {"ωB97M-V electronic energy": 213.8, "spin–orbit shift": -32.5, "PBE0-D3(BJ) zero-point energy": -2.8, "heating to 298 K": 1.3}, "PBE0-D3(BJ)_entropy_at_298_K_J_per_mol_K": 138, "ωB97M-V_Gibbs_energy_at_1_bar_kJ_per_mol": {"298 K": 139, "500 K": 111, "700 K": 83}, "D3(BJ)_dispersion's_part_of_PBE0's_value_kJ_per_mol": 13.7}, "the_broken_bond_in_PBE0-D3(BJ)": {"ligand": "I", "distances_Å": {"Ta–I": 2.639}, "bond_order": 1.15, "relaxed_force_constant_N_per_m": 153, "ligand's_intrinsic_charge_e": -0.13, "ligand's_Bader_charge_e": -0.36, "electronic_energy_to_part_the_unrelaxed_fragments_kJ_per_mol": 326, "their_relaxation_afterwards_kJ_per_mol": {"the rest": -86, "the ligand": 0}}, "ceilings_on_the_rate": {"method": "A rough ceiling, as no path was searched: the equilibrium constant, times the rate at which the two products would rejoin if every collision of hard spheres 5 Å across did so, and at most kT/h. A barrier to rejoining, a change of spin or the need to line up makes the real rate lower, perhaps by powers of ten. It's the forward rate alone, in the high-pressure limit, so a small molecule at a reactor's pressure can be far slower, and a surface far faster. The rates aren't checked against measurements, and an error of 10 kJ/mol changes one 8-fold at 300 °C. The methods share their entropies, whose error can be tenfold too, and isn't in the spread.", "200 °C": {"log10_of_the_rate_per_s": {"ωB97M-V": -3.0, "PBE0-D3(BJ)": -6.0, "r²SCAN-D4": -6.6, "ωB97M(2)": -6.4, "CCSD(T)": -6.1}, "spread_across_methods_in_powers_of_ten": 3.6, "in_ωB97M-V": {"set_by": "the products' parting", "ΔH_kJ_per_mol": 179, "log10_of_the_prefactor_of_exp(−ΔH/RT)_per_s": 16.8}}, "300 °C": {"log10_of_the_rate_per_s": {"ωB97M-V": 0.4, "PBE0-D3(BJ)": -2.1, "r²SCAN-D4": -2.6, "ωB97M(2)": -2.4, "CCSD(T)": -2.1}, "spread_across_methods_in_powers_of_ten": 3.0, "in_ωB97M-V": {"set_by": "the products' parting", "ΔH_kJ_per_mol": 179, "log10_of_the_prefactor_of_exp(−ΔH/RT)_per_s": 16.7}}, "400 °C": {"log10_of_the_rate_per_s": {"ωB97M-V": 2.8, "PBE0-D3(BJ)": 0.7, "r²SCAN-D4": 0.3, "ωB97M(2)": 0.4, "CCSD(T)": 0.7}, "spread_across_methods_in_powers_of_ten": 2.5, "in_ωB97M-V": {"set_by": "the products' parting", "ΔH_kJ_per_mol": 178, "log10_of_the_prefactor_of_exp(−ΔH/RT)_per_s": 16.6}}}, "species": [{"species": "TaCl4I", "name": "tetrachloroiodotantalum", "formula": "Cl4ITa", "spin": "singlet", "starts_relaxed": {"by the learned potential": 16, "by DFT, until clearly higher": 4}, "in_PBE0-D3(BJ)": {"bonds_to_the_centre": [{"ligand": "Cl", "count": 2, "distances_Å": {"Ta–Cl": 2.265}, "bond_order": 1.06, "relaxed_force_constant_N_per_m": 244, "ligand's_intrinsic_charge_e": -0.23}, {"ligand": "Cl", "count": 2, "distances_Å": {"Ta–Cl": 2.311}, "bond_order": 0.96, "relaxed_force_constant_N_per_m": 224, "ligand's_intrinsic_charge_e": -0.3}, {"ligand": "I", "count": 1, "distances_Å": {"Ta–I": 2.639}, "bond_order": 1.15, "relaxed_force_constant_N_per_m": 153, "ligand's_intrinsic_charge_e": -0.13}], "angles_degrees": {"Cl–Ta–Cl": [90, 122, 180], "Cl–Ta–I": [90, 119]}, "centre's_charge_e": {"intrinsic": 1.19, "Bader": 2.47}, "dipole_moment_D": 0.46, "highest_filled_level_eV": -8.07, "orbital_gap_eV": 4.35, "zero_point_energy_kJ_per_mol": 15.4, "entropy_at_298_K_J_per_mol_K": 425, "strongest_harmonic_infrared_bands_[cm⁻¹,km/mol]": [[174, 6], [205, 21], [344, 8], [369, 169], [406, 136]], "atoms_Å": "Ta 0.000 0.000 0.000; Cl -1.382 -1.769 0.303; Cl -1.419 1.326 1.253; Cl 1.416 -1.324 -1.258; Cl -0.238 1.408 -1.757; I 1.941 0.430 1.736"}}, {"species": "TaCl4", "name": "tantalum tetrachloride", "formula": "Cl4Ta", "spin": "doublet", "⟨S²⟩_in_ωB97M-V": 0.752, "starts_relaxed": {"by the learned potential": 16, "by DFT, until clearly higher": 5}, "in_PBE0-D3(BJ)": {"bonds_to_the_centre": [{"ligand": "Cl", "count": 4, "distances_Å": {"Ta–Cl": 2.266}, "bond_order": 1.06, "relaxed_force_constant_N_per_m": 278, "ligand's_intrinsic_charge_e": -0.29}], "angles_degrees": {"Cl–Ta–Cl": [103, 124]}, "centre's_charge_e": {"intrinsic": 1.15, "Bader": 2.23}, "centre's_intrinsic_spin_population": 0.91, "dipole_moment_D": 0.0, "highest_filled_level_eV": -5.84, "orbital_gap_eV": 2.72, "zero_point_energy_kJ_per_mol": 12.6, "entropy_at_298_K_J_per_mol_K": 382, "strongest_harmonic_infrared_bands_[cm⁻¹,km/mol]": [[107, 7], [392, 58], [406, 204]], "atoms_Å": "Ta 0.000 0.000 0.000; Cl 0.661 -1.938 -0.971; Cl 1.082 1.975 -0.246; Cl 0.254 -0.437 2.209; Cl -1.998 0.399 -0.992"}}, {"species": "I", "name": "iodine atom", "formula": "I", "smiles": "[I]", "spin": "doublet", "⟨S²⟩_in_ωB97M-V": 0.753}], "notes_on_the_results": {"doubts": ["ωB97M-V's reaction energy is 28 kJ/mol below CCSD(T)'s 241 (both electronic), so the main value is unsure."]}, "run_times": ["search over shapes, conformers and spins, with the learned potential OrbMol-v2, 2 runs (5 to 6 atoms): 13 to 55 s each on 4 vCPUs (AMD EPYC).", "PBE0-D3(BJ) relaxations and vibrations, in the DFT code (6 atoms): 692 s on 8 vCPUs (AMD EPYC).", "single points in four functionals, with PBE0's charges and bond orders, in the DFT code (6 atoms): 125 s on 8 vCPUs (AMD EPYC).", "PBE0-D3(BJ) relaxations and vibrations, in the DFT code, 2 runs (1 to 5 atoms): 6 to 1,761 s each on 4 vCPUs (AMD EPYC).", "single points in four functionals, with PBE0's charges and bond orders, in the DFT code, 2 runs (1 to 5 atoms): 7 to 140 s each on 4 vCPUs (AMD EPYC).", "PBE0 single points without and with spin–orbit coupling, in the DFT code, 3 runs (1 to 6 atoms): 4 to 47 s each on 4 vCPUs (AMD EPYC).", "CCSD(T) in a triple-zeta basis, and MP2 in a quadruple-zeta one, in the DFT code, 2 runs (5 to 6 atoms): 120 to 214 s each on 16 vCPUs (AMD EPYC).", "CCSD(T) in a triple-zeta basis, and MP2 in a quadruple-zeta one, in the DFT code (1 atoms): 5 s on 4 vCPUs (AMD EPYC).", "PBE0-D3(BJ) single points of the two unrelaxed fragments, in the DFT code (5 atoms): 24 s on 4 vCPUs (AMD EPYC)."]}